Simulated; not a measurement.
{"formula": "SrCo2(AsO4)2", "space_group": "P-1", "property": "surface energy and band edges", "of": {"face": "(0 1 0)", "termination": "2 O, with O at 0.56 Å beneath it as cut"}, "method": {"name": "r²SCAN+U (U = 2.3 eV on Co) on a slab", "program": "dft"}, "notes": ["The cut breaks 7.8 Co–O (2.04 to 2.08 Å) and 3.9 Sr–O (2.64 Å) bonds per nm², for the two new faces together.", "In the slab, the orbitals that have a U started from the crystal's own filling. The free atoms were slightly shaken. The outer ions' other fillings weren't searched, and one may lie lower.", "The slab is bare and stoichiometric. A learned potential (PET-OMat) chose its cut and starting positions, from which r²SCAN+U relaxed it.", "The remaining notes are on the crystal's structure and ground state.", "In our tests on oxides, the gap in r²SCAN with a U missed measured ones by 0.5 eV on average, and was about as often too wide as too narrow.", "r²SCAN+U can choose the wrong magnetic order, or give one to a crystal that really has none."], "caution": "Some of these results are doubtful; see the notes after them.", "structure": {"cell": {"a": 5.676, "b": 7.008, "c": 9.482, "alpha": 106.72, "beta": 106.86, "gamma": 98.77}, "sites": [["Sr", "2i", 0.1946, 0.2433, 0.4495], ["Co", "2i", 0.0835, 0.8011, 0.9427], ["Co", "2i", 0.3322, 0.2411, 0.8515], ["As", "2i", 0.1585, 0.6815, 0.2605], ["As", "2i", 0.4566, 0.7766, 0.7972], ["O", "2i", 0.0397, 0.319, 0.9148], ["O", "2i", 0.0526, 0.8416, 0.3841], ["O", "2i", 0.1009, 0.4418, 0.2642], ["O", "2i", 0.2487, 0.9309, 0.8078], ["O", "2i", 0.2383, 0.0757, 0.1341], ["O", "2i", 0.3802, 0.6282, 0.6108], ["O", "2i", 0.4134, 0.657, 0.9252], ["O", "2i", 0.4721, 0.7703, 0.2956]], "relaxed_in": "r²SCAN+U (U = 2.3 eV on Co)", "starting_structure": "a calculated one from the Materials Project", "slab": {"atoms": 104, "thickness_A": 13.0, "surface_cell": {"a": 9.53, "b": 11.35, "gamma": 72.1}}}, "values": {"surface_energy_J_per_m2": null, "ionisation_energy_eV": null, "electron_affinity_eV": null}, "ground_state": {"method": "r²SCAN+U", "program": "dft", "energy_above_hull_meV_per_atom": 0, "magnetic_order": "antiferromagnetic"}, "notes_on_the_results": {"notes": ["The slab, or the cell that it's set against, may not have kept the crystal's state of spins and orbitals. So its figures are unreliable, and none is given as a value."], "on_the_method": {"known_error": "None applies, since it gives no value."}}, "run_times": {"this_property": ["The learned potential PET-OMat, first guess at the structure, which DFT may not use (52 atoms): 24 s on 4 vCPUs (AMD EPYC).", "The learned potential PET-OMat, screening and relaxations of candidate slabs, 6 runs: from 7 s (at most 96 atoms) to 18 min (at most 200 atoms, 12 faces) on 16 vCPUs, summing to 27 min.", "r²SCAN+U relaxation in a fixed cell, 7 runs (spin-polarised): from 65 s (52 atoms, 18 k-points, 6 steps) to 31 min (156 atoms, 6 k-points, cell with vacuum, 7 steps) on 16 vCPUs, summing to 59 min.", "r²SCAN+U single point, 8 runs (spin-polarised): from 29 s (52 atoms, 24 k-points) to 3.0 min (104 atoms, 6 k-points, cell with vacuum) on 16 vCPUs, summing to 13 min.", "r²SCAN+U single point with band energies, 2 runs (spin-polarised): 17 s (52 atoms, 12 k-points, bands at 1 k-point) and 7.5 min (156 atoms, 6 k-points, bands at 17 k-points, cell with vacuum) on 16 vCPUs.", "HSE06 single point with band energies (52 atoms, 12 k-points, bands at 2 k-points, spin-polarised): 2.9 min on 32 vCPUs (AMD EPYC).", "HSE06 single point, out of memory (104 atoms, 4 k-points, spin-polarised, cell with vacuum): 89 s on 16 vCPUs (Intel Xeon).", "Together these used 30 vCPU-hours.", "These runs were for 3 cuts of its faces together."]}}